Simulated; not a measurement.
{"formula": "LaYNiRh", "space_group": "Amm2", "property": "electric field gradients and quadrupole couplings", "method": {"name": "r²SCAN", "program": "our DFT code", "known_error": "In our tests on 74 crystals, 83 quadrupole couplings of various elements lay typically 10% from the measured ones, and within 25% four times in five, though small ones can be far off."}, "notes": ["The gradients are for atoms at rest. Vzz is the tensor's principal value of largest size. A coupling is the size of eQVzz/h, for the isotope's tabulated quadrupole moment Q (Stone, IAEA, INDC(NDS)-0833, 2021).", "The gradient at Ni is less sure than the known error says. In our repeats of gradients over 0.3 × 10²¹ V/m² that passed our other checks, our DFT code's and VASP's sizes differed by over a quarter at 17 of 48 sites of Ni and 12 of 44 of Ir, against 4% of all others."], "caution": "Some of these results are doubtful; see the notes after them.", "structure": {"cell": {"a": 4.186, "b": 3.876, "c": 10.769}, "sites": [["La", "2a", 0, 0, 0], ["Y", "2b", 0.5, 0, 0.2783], ["Ni", "2b", 0.5, 0, 0.5667], ["Rh", "2a", 0, 0, 0.7264]], "relaxed_in": "r²SCAN", "starting_structure": "a calculated one from the Alexandria database"}, "values": {"sites": {"La": {"Vzz_1e21_V_per_m2": -0.73, "asymmetry": 0.71, "Vzz_axis": "along a", "isotope": "139La", "quadrupole_coupling_size_MHz": 3.61, "highest_NQR_line_MHz": 0.733}, "Y": {"Vzz_1e21_V_per_m2": -3.52, "asymmetry": 0.6}, "Ni": {"Vzz_1e21_V_per_m2": 4.53, "asymmetry": 0.64, "isotope": "61Ni", "quadrupole_coupling_size_MHz": 17.7, "highest_NQR_line_MHz": 9.45}, "Rh": {"Vzz_1e21_V_per_m2": -5.16, "asymmetry": 0.24}}}, "ground_state": {"method": "r²SCAN", "program": "our DFT code", "energy_above_hull_meV_per_atom": 41, "magnetic_order": "none"}, "notes_on_the_results": {"notes": ["At Y, Ni and Rh, a coarser mesh of k-points may change the gradient by up to a quarter, or by 0.04 × 10²¹ V/m² where it is small."]}, "run_times": {"this_property": ["Our DFT code, r²SCAN single point with electric field gradients, 2 runs (4 atoms): 25 s (4,608 k-points) and 59 s (11,760 k-points) on 16 vCPUs (AMD EPYC)."]}}